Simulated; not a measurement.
{"material": "amorphous SiO₂/largely crystalline HfO₂ with an oxide layer of 50% B and 50% Lu", "family": "dipole layers between amorphous silica and largely crystalline hafnia", "design": {"dopant": "B", "codopant": "Lu", "share": 50}, "added_cations_1e14_per_cm2": {"B": 3.63, "Lu": 3.63}, "method": "Learned potentials made this structure. NEP89 quenched the two films, and PET-MAD relaxed them, and then, with every mass set to 25 u, melted the middle of the stack at 5000 K, held it at 3200 K for 4.5 ps, cooled it to 1400 K in 9 ps and then to 100 K, and relaxed it. r²SCAN at 500 eV (PAW, Γ point, dipole correction) then relaxed it for up to 12 steps, towards 0.12 eV/Å. Atoms tagged 0 stayed where the potentials put them, and those tagged 2 moved as one body. The undoped stacks' and crystalline oxides' values were calculated beforehand in the DFT code, with the same PAW files. A threshold shift is the vacuum step of a blank, which is the same stack with a layer of HfO₂, less this stack's.", "check_against_measurements": "This method missed its check: for six elements, differences between mean shifts were 0.32 V off, where 0.25 was allowed and predicting no change gives 0.44. That supports a large change's direction, and not its size. The other quantities are unchecked. No measured shift was compared for B. No measured shift was compared for Lu.", "limits": "There is no silicon channel, gate metal or fixed charge, and the layer was put at the interface by hand. The potentials have no explicit long-range electrostatics. PET-MAD's energies favour large dipoles more than r²SCAN's do, so it probably exaggerates differences between layers. The slab's free faces can set its gap. The melt's height is fixed by an assumed volume for each oxide, which the added thickness mostly repeats.", "note": "This is one small glass. Its step scatters from glass to glass by 0.6 to 1.2 V, depending on the layer, so only the mean of many is a prediction. A state's shares are as the DFT code divides it among the atoms, and another division would give other shares.", "zero_of_the_shifts": "The blank only adds HfO₂ to HfO₂, which should shift nothing, yet its vacuum step lies 0.26 ± 0.05 V from that of the stack with no layer, for an unknown cause. So the zero of these shifts is unsure by about that much, and those from the blank were mostly more negative than the measured ones. This layer's mean shift is negative from the blank and positive from the stack with no layer, so the calculation doesn't show which way it moves a threshold.", "threshold_shift_of_all_cells_V": {"mean": -0.141, "standard_error": 0.079, "cells": 125, "mean_from_the_stack_with_no_layer": 0.133}, "r2SCAN": {"vacuum_step_hafnia_less_silica_eV": -1.594, "slab_gap_eV": 4.338, "highest_filled_state_shares": {"O": 0.95, "Si": 0.0, "Hf": 0.05, "Lu": 0.0, "B": 0.0}, "lowest_empty_state_shares": {"O": 0.42, "Si": 0.0, "Hf": 0.54, "Lu": 0.03, "B": 0.01}, "threshold_shift_V": -0.066, "largest_force_left_eV_per_angstrom": 0.111, "dopants": {"B": {"effective_coordination_number": 2.99, "oxygen_bond_angstrom": 1.372, "share_of_its_oxygens_on_Si": 0.42, "share_of_its_oxygens_on_Hf": 0.58}, "Lu": {"effective_coordination_number": 6.04, "oxygen_bond_angstrom": 2.27, "share_of_its_oxygens_on_Si": 0.17, "share_of_its_oxygens_on_Hf": 0.96}}, "Si_O_Si_bridges": 43, "oxygens_on_one_Si": 11, "O_O_bonds": 0}, "structure_from_the_learned_potentials": {"cell_angstrom": [10.5, 10.5, 29.0], "elements": "O O O O O O Si O O O O Si O Si O O O O O O Si Si O O O Si O O Si Si O O Si O O O Si Si O O O Si O Si O Si O O O O O Si Si Si O O Si Si O Si O Si O Si O O O Si O O O Si O Hf Hf O O Hf O Hf Hf O O Hf O O Hf O O O O O Hf Hf Hf O O O O O O Hf O Hf O O O Hf O Hf O Hf Hf Hf O O Hf O O O O O O Hf O O O O O O O O Hf O O O Hf Hf O O Hf Hf O O O Lu O O Lu B B O B O Lu Lu O O O O O B O O", "tags": "01110010100100101010101110010100001011001011010001100111001001001101110112221122112222222111111122212222122211122111112121111222112112212122211111111111111111111111", "positions_angstrom": [[5.513, 0.102, 5.629], [0.04, 9.306, 12.988], [0.595, 5.605, 12.853], [6.58, 7.117, 10.155], [1.048, 9.253, 6.392], [4.401, 6.578, 8.517], [4.327, 3.599, 9.748], [0.268, 1.223, 5.588], [7.168, 2.291, 11.44], [9.171, 1.807, 7.574], [7.974, 6.078, 5.459], [5.658, 2.433, 12.097], [6.774, 4.021, 6.438], [9.333, 6.546, 8.201], [8.393, 0.244, 12.277], [2.059, 8.61, 8.706], [8.737, 8.562, 11.084], [5.366, 3.629, 8.519], [9.175, 6.435, 9.803], [2.837, 3.448, 9.079], [5.23, 7.621, 9.436], [8.251, 4.642, 6.238], [5.435, 3.899, 12.793], [7.892, 6.451, 12.259], [7.599, 4.905, 17.459], [6.03, 10.327, 8.643], [4.247, 4.987, 6.475], [6.686, 0.176, 10.087], [10.263, 1.562, 8.726], [2.479, 8.38, 10.289], [8.074, 7.434, 7.646], [4.642, 2.486, 6.22], [9.298, 1.867, 5.954], [9.106, 3.44, 5.516], [8.101, 8.507, 13.682], [2.879, 0.58, 6.128], [7.92, 0.949, 10.877], [1.772, 5.645, 11.732], [4.71, 0.629, 8.102], [7.489, 8.835, 5.533], [5.338, 1.445, 13.317], [4.408, 0.924, 6.512], [1.795, 7.04, 10.913], [1.601, 9.74, 12.837], [7.22, 0.104, 7.589], [4.683, 5.2, 12.198], [5.75, 8.758, 8.406], [9.016, 5.047, 7.627], [2.831, 7.26, 6.572], [1.684, 0.802, 13.343], [2.009, 9.608, 11.257], [1.318, 0.357, 6.508], [1.547, 7.996, 7.298], [1.585, 2.102, 14.28], [3.116, 5.389, 12.616], [4.576, 4.979, 10.586], [7.268, 7.373, 6.213], [4.265, 6.544, 6.895], [5.806, 8.375, 13.955], [5.257, 3.793, 6.907], [1.049, 0.831, 8.045], [6.877, 7.132, 13.422], [5.643, 7.14, 6.253], [7.098, 10.354, 5.977], [4.621, 2.395, 10.812], [4.104, 8.255, 10.429], [0.276, 7.023, 7.581], [8.99, 9.251, 12.533], [2.999, 5.278, 17.512], [0.478, 2.912, 9.296], [8.124, 0.929, 5.316], [8.076, 7.1, 10.801], [4.64, 10.239, 15.418], [0.449, 1.861, 23.254], [0.45, 7.116, 23.252], [5.702, 3.014, 23.675], [9.291, 9.838, 20.013], [6.092, 5.565, 16.216], [9.204, 8.265, 23.677], [9.201, 9.7, 22.148], [2.325, 8.724, 18.423], [7.494, 7.503, 19.173], [2.195, 8.263, 23.678], [7.449, 7.117, 23.257], [7.449, 0.611, 21.667], [3.949, 0.611, 21.665], [2.2, 4.45, 22.155], [5.7, 8.265, 23.684], [9.2, 5.823, 23.625], [5.653, 4.655, 20.083], [4.136, 2.083, 17.219], [0.882, 7.518, 19.174], [5.659, 8.394, 18.452], [7.338, 5.57, 19.403], [7.402, 0.528, 19.504], [1.977, 1.913, 18.924], [7.453, 3.338, 21.861], [3.95, 5.862, 21.67], [0.453, 5.854, 21.672], [5.787, 9.806, 20.039], [0.451, 3.328, 21.863], [3.949, 7.113, 23.256], [5.697, 0.573, 23.622], [2.199, 9.698, 22.147], [2.136, 9.952, 20.024], [0.45, 8.578, 21.854], [2.203, 5.821, 23.626], [5.701, 4.454, 22.151], [4.165, 6.04, 15.55], [4.824, 1.707, 15.301], [4.055, 9.73, 18.028], [5.699, 9.702, 22.153], [9.204, 4.452, 22.154], [0.421, 5.594, 19.382], [5.81, 7.992, 16.459], [9.155, 4.819, 19.998], [0.54, 0.695, 19.57], [9.099, 9.696, 16.156], [2.198, 3.01, 23.683], [5.519, 6.164, 18.147], [3.95, 3.336, 21.866], [6.11, 1.875, 19.246], [0.622, 10.035, 17.84], [3.964, 5.625, 19.5], [2.195, 4.744, 19.987], [9.199, 0.571, 23.621], [3.951, 8.585, 21.868], [0.449, 0.604, 21.669], [9.286, 1.051, 9.962], [8.644, 2.797, 16.084], [7.449, 5.864, 21.673], [7.227, 9.764, 17.898], [4.107, 8.397, 14.976], [9.2, 3.013, 23.68], [5.698, 5.823, 23.625], [2.592, 8.851, 13.772], [7.45, 1.867, 23.25], [9.724, 0.95, 16.65], [7.449, 8.585, 21.866], [2.198, 0.568, 23.619], [3.949, 1.863, 23.251], [9.511, 4.742, 16.673], [3.792, 7.563, 19.338], [9.716, 6.424, 17.714], [0.848, 3.308, 13.488], [7.012, 9.539, 15.474], [6.265, 3.467, 15.682], [2.796, 7.563, 16.622], [9.289, 8.511, 18.232], [7.305, 2.559, 15.84], [0.472, 4.615, 13.779], [0.006, 4.916, 15.016], [1.595, 3.586, 9.675], [9.306, 1.414, 18.529], [2.291, 3.084, 17.155], [4.155, 1.026, 19.224], [1.464, 4.473, 10.69], [0.405, 4.093, 17.867], [0.823, 1.803, 15.744], [5.475, 6.452, 12.744], [7.214, 6.257, 14.802], [3.267, 6.258, 16.576], [3.002, 2.617, 14.887], [6.934, 1.243, 15.726]]}, "structure_after_r2SCAN": {"cell_angstrom": [10.5, 10.5, 29.0], "elements": "O O O O O O Si O O O O Si O Si O O O O O O Si Si O O O Si O O Si Si O O Si O O O Si Si O O O Si O Si O Si O O O O O Si Si Si O O Si Si O Si O Si O Si O O O Si O O O Si O Hf Hf O O Hf O Hf Hf O O Hf O O Hf O O O O O Hf Hf Hf O O O O O O Hf O Hf O O O Hf O Hf O Hf Hf Hf O O Hf O O O O O O Hf O O O O O O O O Hf O O O Hf Hf O O Hf Hf O O O Lu O O Lu B B O B O Lu Lu O O O O O B O O", "tags": "01110010100100101010101110010100001011001011010001100111001001001101110112221122112222222111111122212222122211122111112121111222112112212122211111111111111111111111", "positions_angstrom": [[5.513, 0.102, 5.629], [0.001, 9.299, 12.878], [0.529, 5.664, 12.748], [6.562, 7.063, 10.121], [1.048, 9.253, 6.392], [4.401, 6.578, 8.517], [4.319, 3.59, 9.73], [0.268, 1.223, 5.588], [7.153, 2.308, 11.424], [9.171, 1.807, 7.574], [7.974, 6.078, 5.459], [5.627, 2.41, 12.05], [6.774, 4.021, 6.438], [9.333, 6.546, 8.201], [8.354, 0.25, 12.271], [2.059, 8.61, 8.706], [8.652, 8.577, 11.022], [5.366, 3.629, 8.519], [9.192, 6.431, 9.802], [2.837, 3.448, 9.079], [5.223, 7.625, 9.431], [8.251, 4.642, 6.238], [5.361, 3.856, 12.77], [7.878, 6.439, 12.216], [7.438, 4.85, 17.306], [6.03, 10.327, 8.643], [4.247, 4.987, 6.475], [6.679, 0.182, 10.085], [10.263, 1.562, 8.726], [2.491, 8.419, 10.269], [8.074, 7.434, 7.646], [4.642, 2.486, 6.22], [9.298, 1.867, 5.954], [9.106, 3.44, 5.516], [8.079, 8.486, 13.627], [2.879, 0.58, 6.128], [7.907, 0.966, 10.864], [1.742, 5.689, 11.67], [4.71, 0.629, 8.102], [7.489, 8.835, 5.533], [5.28, 1.39, 13.23], [4.408, 0.924, 6.512], [1.791, 7.107, 10.91], [1.543, 9.773, 12.722], [7.22, 0.104, 7.589], [4.633, 5.17, 12.178], [5.75, 8.758, 8.406], [9.016, 5.047, 7.627], [2.831, 7.26, 6.572], [1.603, 0.832, 13.218], [1.991, 9.687, 11.157], [1.318, 0.357, 6.508], [1.547, 7.996, 7.298], [1.491, 2.146, 14.125], [3.065, 5.394, 12.572], [4.552, 4.965, 10.571], [7.268, 7.373, 6.213], [4.265, 6.544, 6.895], [5.764, 8.392, 13.793], [5.257, 3.793, 6.907], [1.049, 0.831, 8.045], [6.86, 7.124, 13.362], [5.643, 7.14, 6.253], [7.098, 10.354, 5.977], [4.605, 2.37, 10.766], [4.112, 8.273, 10.43], [0.276, 7.023, 7.581], [8.941, 9.246, 12.472], [2.858, 5.274, 17.31], [0.471, 2.914, 9.289], [8.124, 0.929, 5.316], [8.056, 7.086, 10.759], [4.527, 10.232, 15.267], [0.308, 1.826, 23.045], [0.309, 7.081, 23.044], [5.561, 2.979, 23.467], [9.152, 9.798, 19.808], [5.96, 5.547, 16.063], [9.062, 8.23, 23.468], [9.059, 9.666, 21.94], [2.179, 8.708, 18.2], [7.344, 7.479, 18.973], [2.053, 8.228, 23.47], [7.308, 7.082, 23.049], [7.308, 0.576, 21.459], [3.808, 0.576, 21.457], [2.058, 4.415, 21.947], [5.559, 8.23, 23.476], [9.059, 5.788, 23.417], [5.503, 4.635, 19.879], [3.994, 2.084, 17.086], [0.745, 7.492, 18.931], [5.509, 8.365, 18.265], [7.195, 5.551, 19.222], [7.263, 0.5, 19.298], [1.812, 1.896, 18.753], [7.312, 3.303, 21.652], [3.808, 5.828, 21.462], [0.312, 5.819, 21.464], [5.644, 9.772, 19.839], [0.31, 3.293, 21.655], [3.808, 7.079, 23.048], [5.556, 0.538, 23.414], [2.057, 9.664, 21.938], [1.992, 9.915, 19.821], [0.308, 8.543, 21.645], [2.061, 5.786, 23.418], [5.56, 4.419, 21.943], [4.055, 6.004, 15.359], [4.702, 1.697, 15.186], [3.906, 9.713, 17.83], [5.558, 9.667, 21.944], [9.062, 4.417, 21.946], [0.272, 5.574, 19.179], [5.663, 7.977, 16.283], [9.013, 4.787, 19.802], [0.397, 0.661, 19.381], [8.981, 9.74, 15.986], [2.056, 2.975, 23.475], [5.371, 6.155, 17.968], [3.809, 3.302, 21.658], [5.961, 1.835, 19.067], [0.499, 10.039, 17.629], [3.812, 5.612, 19.304], [2.048, 4.722, 19.776], [9.057, 0.536, 23.412], [3.809, 8.55, 21.659], [0.308, 0.569, 21.46], [9.284, 1.053, 9.966], [8.512, 2.792, 15.92], [7.307, 5.829, 21.464], [7.081, 9.724, 17.696], [4.045, 8.384, 14.8], [9.059, 2.978, 23.472], [5.557, 5.788, 23.416], [2.525, 8.869, 13.632], [7.309, 1.832, 23.041], [9.624, 0.967, 16.483], [7.308, 8.55, 21.658], [2.057, 0.534, 23.411], [3.807, 1.828, 23.043], [9.33, 4.757, 16.477], [3.633, 7.546, 19.141], [9.517, 6.418, 17.539], [0.777, 3.343, 13.307], [6.893, 9.564, 15.339], [6.132, 3.455, 15.536], [2.682, 7.548, 16.409], [9.129, 8.504, 18.008], [7.171, 2.552, 15.708], [0.37, 4.636, 13.621], [-0.153, 4.888, 14.84], [1.583, 3.611, 9.636], [9.154, 1.396, 18.357], [2.151, 3.096, 17.001], [4.003, 0.979, 19.051], [1.432, 4.563, 10.587], [0.244, 4.103, 17.656], [0.708, 1.845, 15.57], [5.464, 6.392, 12.725], [7.2, 6.266, 14.758], [3.146, 6.243, 16.366], [2.904, 2.653, 14.744], [6.796, 1.239, 15.617]]}, "run_times": ["melt and quench of 2 cells with the learned potential PET-MAD, 64 runs (164 atoms): 3,859 to 5,714 s each on 4 vCPUs (AMD EPYC, Intel Xeon).", "r²SCAN relaxation, 127 runs (164 atoms): 118 to 786 s each on 16 vCPUs (AMD EPYC, Intel Xeon).", "HSE06 single point, 4 runs (164 atoms): 453 to 815 s each on 16 vCPUs (AMD EPYC, Intel Xeon)."]}